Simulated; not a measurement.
{"formula": "BaMg2Al2N4", "space_group": "Cm", "property": "spontaneous polarisation and its reversal", "method": {"name": "r²SCAN, by the Berry phase along a path from a relaxed non-polar structure, at 0 K", "program": "The DFT code, with our own scripts for that structure, the path, the branch and the barrier", "known_error": "The error of these figures isn't known, since our tests against measurement counted no such run."}, "notes": ["Of five far references that were found, DFT was given only the two that a learned potential, PET-OMat, chose after relaxing each itself. No value here is the potential's.", "References were sought only in the crystal's primitive cell. An antipolar order that needs a larger cell wasn't tried, and could lie far lower, even below the crystal.", "The search can miss a real ferroelectric, as in our tests it did NaNO₂, which reverses by turning its groups.", "The remaining notes are on the crystal's structure and ground state.", "The gap in r²SCAN is typically 20 to 30% too narrow, by our tests."], "caution": "Some of these results are doubtful; see the notes after them.", "values": {"spontaneous_polarisation_μC_per_cm2": null, "switching_barrier_upper_bound_meV_per_atom": null, "polar_well_depth_upper_bound_meV_per_atom": null, "ideal_switching_field_upper_bound_MV_per_cm": null}, "structure": {"cell": {"a": 11.581, "b": 3.387, "c": 8.254, "beta": 134.47}, "sites": [["Ba", "2a", 0, 0, 0], ["Mg", "2a", 0.1838, 0, 0.8214], ["Mg", "2a", 0.3785, 0, 0.5513], ["Al", "2a", 0.6459, 0, 0.4567], ["Al", "2a", 0.8155, 0, 0.1887], ["N", "2a", 0.2256, 0, 0.6176], ["N", "2a", 0.4151, 0, 0.2161], ["N", "2a", 0.6161, 0, 0.8714], ["N", "2a", 0.7601, 0, 0.357]], "relaxed_in": "r²SCAN", "starting_structure": "a calculated one, made by putting other elements into a structure from the Materials Project or the Crystallography Open Database and relaxing it with the learned potential PET-OMat"}, "ground_state": {"method": "r²SCAN", "program": "dft", "energy_above_hull_meV_per_atom": 6, "magnetic_order": "none"}, "notes_on_the_results": {"notes": ["This run failed a check, so its figures are only in these notes, as calculated, and aren't given as values. The route that was found is so long and so high that it says little of the crystal's own polarisation.", "The polarisation came out as 121 μC/cm², along [0.47 0 1]. The polarisation is the change from the reference, a non-polar structure halfway to the reversed crystal, on the one branch that the Berry phase follows over 11 points of a path from there to the crystal, which are interpolated and not relaxed. It is the charge that this route carries, and one that moves other atoms, or turns whole molecules, can give another size or the opposite sign.", "Relaxed with its symmetry held, the reference has space group P-1, and came out 686 meV per atom above the crystal.", "With its own axes and origin, it has a = 3.851 Å, b = 6.199 Å, c = 6.489 Å, alpha = 96.51°, beta = 102.49° and gamma = 102.19°, with Ba at 1a (0, 0, 0), Mg at 1b (0, 0, 0.5), Mg at 1e (0.5, 0.5, 0), Al at 2i (0.1893, 0.6176, 0.2981), N at 1c (0, 0.5, 0), N at 1g (0, 0.5, 0.5) and N at 2i (0.4132, 0.1753, 0.7431).", "From the reference to the crystal, the crystal's sites move along the polarisation by Ba +1.41, Mg1 +0.35, Mg2 +1.66, Al1 +0.43, Al2 +0.23, N1 +0.17, N2 −0.29, N3 −0.40 and N4 +0.52 Å, measured from the mean of the N atoms. The largest shift in any direction is 1.87 Å, of Mg.", "Barrier to reversal: 686 meV per atom, since the reference is the top of the path. Another route could be easier.", "Ideal switching field: 128 MV/cm, from the path's steepest slope of the energy against the polarisation, with the whole crystal turning over at once. Real crystals switch at far lower fields, by moving the walls between domains, if they don't break down first.", "The path has a gap at every point that was calculated, and the reference's is 0.50 eV.", "Another reference, in space group C2/m, lies 585 meV per atom above the crystal, so the polar well is at most that deep. It gives no polarisation, since it has no gap, or one under 0.15 eV, in r²SCAN (whose gaps are usually too narrow).", "The search found only far references, which take a large shear, or a shift of over 1.2 Å for some atom or 0.56 Å as a root mean square. A real crystal may well not switch by so long a route.", "A path with a barrier of over 300 meV per atom doesn't show that a field could reverse the crystal.", "The remaining notes are on the crystal's structure and ground state.", "The crystal lies 6 meV per atom above another structure of this formula, one from our own calculations in space group P4/m."]}, "run_times": {"this_property": ["The learned potential PET-OMat, screening of polarisation-switching paths (9 atoms, 5 paths): 28 s on 4 vCPUs (AMD EPYC).", "r²SCAN relaxation, 5 runs (9 atoms): from 4 s (140 k-points, 2 steps) to 33 s (768 k-points, 3 steps) on 16 vCPUs, summing to 62 s.", "r²SCAN single point (9 atoms, 300 k-points): 8 s on 16 vCPUs (Intel Xeon).", "r²SCAN single point with band energies (9 atoms, 160 k-points, bands at 426 k-points): 6 s on 16 vCPUs (AMD EPYC).", "r²SCAN single point with band energies (9 atoms, 160 k-points, bands at 7 k-points): 7 s on 4 vCPUs (AMD EPYC).", "r²SCAN single point with Berry-phase polarisation, 11 runs (9 atoms, 10×10×10 k-mesh): 11 to 48 s each on 16 vCPUs, summing to 3.6 min.", "Together these used 80 vCPU-minutes."]}}